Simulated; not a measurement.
{"formula": "TlFePaO5", "space_group": "P-1", "property": "altermagnetism and spin splitting", "method": {"name": "r²SCAN+U (U = 2.5 eV on Fe)", "program": "dft", "known_error": "Its classing of a given order agreed with a second analysis for all 137 antiferromagnets in our tests, so it is as sure as the calculated order and structure."}, "notes": ["The values leave out spin–orbit coupling.", "The remaining notes are on the crystal's structure and ground state.", "Few compounds of Pa have been made, so a missing competing phase is likelier than usual.", "In our tests on oxides, the gap in r²SCAN with a U missed measured ones by 0.5 eV on average, and was about as often too wide as too narrow.", "r²SCAN+U can choose the wrong magnetic order, or give one to a crystal that really has none."], "structure": {"cell": {"a": 6.017, "b": 6.166, "c": 8.052, "alpha": 106.06, "beta": 102.18, "gamma": 109.03}, "sites": [["Tl", "2i", 0.3361, 0.677, 0.2881], ["Fe", "2i", 0.3136, 0.6893, 0.7424], ["Pa", "1a", 0, 0, 0], ["Pa", "1b", 0, 0, 0.5], ["O", "2i", 0.046, 0.6704, 0.8302], ["O", "2i", 0.0652, 0.9059, 0.2454], ["O", "2i", 0.2749, 0.3779, 0.5912], ["O", "2i", 0.3085, 0.8829, 0.5947], ["O", "2i", 0.384, 0.1979, 0.0744]], "relaxed_in": "r²SCAN+U (U = 2.5 eV on Fe)", "starting_structure": "a calculated one from the Alexandria database"}, "values": {"is_altermagnet": false, "largest_spin_moment_within_a_sphere_μB": 3.73}, "ground_state": {"method": "r²SCAN+U", "program": "dft", "energy_above_hull_meV_per_atom": 165, "magnetic_order": "antiferromagnetic"}, "notes_on_the_results": {"notes": ["In the calculated order, spins are opposed in all of the Fe–Fe pairs at 4.23 Å and in all at 4.31 Å. The real crystal's pattern can be another.", "It isn't an altermagnet, since an inversion takes one spin's atoms to the other's, which makes the two spins' bands the same at every k-point. None of the orders that were searched is one.", "The remaining notes are on the crystal's structure and ground state.", "The crystal's relaxation began in space group C2/c with 16 atoms in the primitive cell, and didn't keep that symmetry."]}}